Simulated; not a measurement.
{"formula": "Ti3CBi", "space_group": "Cmcm", "property": "electric field gradients and quadrupole couplings", "method": {"name": "r²SCAN", "program": "dft", "known_error": "In our tests on 74 crystals, 83 quadrupole couplings of various elements lay typically 10% from the measured ones, and within 25% four times in five, though small ones can be far off."}, "notes": ["The gradients are for atoms at rest. Vzz is the tensor's principal value of largest size. A coupling is the size of eQVzz/h, for the isotope's tabulated quadrupole moment Q (Stone, IAEA, INDC(NDS)-0833, 2021, and for Bi arXiv:2503.19488). A site's number counts its element's sites in the structure's order. The gradients are calculated with harder PAW data than usual, which can change the gradients at elements other than Bi by about a tenth.", "Spin–orbit coupling is left out, which can move the gradients at and beside Bi. In our tests it moved some heavy elements' by next to nothing, and Bi's in Bi₂Se₃ by over half."], "caution": "Some of these results are doubtful; see the notes after them.", "values": {"sites": {"Ti1": {"Vzz_1e21_V_per_m2": -9.66, "asymmetry": 0.77, "isotope": "49Ti", "quadrupole_coupling_size_MHz": 57.7, "highest_NQR_line_MHz": 11.6}, "Ti2": {"Vzz_1e21_V_per_m2": 2.62, "asymmetry": 0.61, "isotope": "49Ti", "quadrupole_coupling_size_MHz": 15.6, "highest_NQR_line_MHz": 3.22}, "C": {"Vzz_1e21_V_per_m2": -0.13, "asymmetry": 0.86}, "Bi": {"Vzz_1e21_V_per_m2": 44.0, "asymmetry": 0.44, "Vzz_axis": "along a (towards a neighbouring Bi)", "isotope": "209Bi", "quadrupole_coupling_size_MHz": 449, "highest_NQR_line_MHz": 73.6}}}, "structure": {"cell": {"a": 3.267, "b": 11.87, "c": 8.336}, "sites": [["Ti", "4c", 0, 0.0362, 0.25], ["Ti", "8f", 0, 0.3897, 0.0472], ["C", "4a", 0, 0, 0], ["Bi", "4c", 0, 0.742, 0.25]], "relaxed_in": "r²SCAN", "starting_structure": "a calculated one from the Open Quantum Materials Database"}, "ground_state": {"method": "r²SCAN", "program": "dft", "energy_above_hull_meV_per_atom": 0, "magnetic_order": "none"}, "notes_on_the_results": {"notes": ["By Löwdin's projections, Bi's p orbital along the axis of Vzz holds 1.12 electrons, and the two across it 1.35 each on average. These counts move charge from anions to cations, so they compare only between sites with like neighbours, and to about 0.03 electron. In our tests such counts followed large changes of a gradient, but not always those of about 10%.", "At Ti1, Ti2 and C, a coarser mesh of k-points may change the gradient by up to a quarter, or by 0.04 × 10²¹ V/m² where it is small.", "Where the asymmetry is near 1, Vzz's sign and axis say little."]}, "run_times": {"this_property": ["r²SCAN single point with electric field gradients, 2 runs (10 atoms, 800 eV cutoff): 31 s (1,176 k-points) and 46 s (2,430 k-points) on 16 vCPUs (AMD EPYC).", "r²SCAN single point (10 atoms, 600 k-points): 32 s on 4 vCPUs (AMD EPYC).", "Together these used 23 vCPU-minutes."]}}